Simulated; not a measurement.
{"formula": "Li2Fe2TiO5", "space_group": "P1", "property": "refractive index and optical absorption", "method": {"name": "r²SCAN+U by independent particles, moved to HSE06's gap, without excitons, local fields, phonons or spin–orbit coupling", "program": "dft", "known_error": "We have no test on magnets, and in our tests on 54 other crystals with direct gaps over 1.2 eV, it missed the refractive index measured below the gap by 3% on average."}, "notes": ["In a magnet one shift for all transitions is crude, and those within an ion's own shell, which colour many such crystals, are missing.", "The onsets share the error of HSE06's gap. In our tests on 44 magnetic insulators of 3d metals, HSE06 missed the measured gap, mostly an edge of absorption, by 0.7 eV on average, and was usually too wide.", "The remaining notes are on the crystal's structure and ground state.", "In our tests on oxides, the gap in r²SCAN with a U missed measured ones by 0.5 eV on average, and was about as often too wide as too narrow.", "r²SCAN+U can choose the wrong magnetic order, or give one to a crystal that really has none."], "caution": "Some of these results are doubtful; see the notes after them.", "structure": {"cell": {"a": 5.14, "b": 5.15, "c": 7.836, "alpha": 71.06, "beta": 83.71, "gamma": 69.97}, "sites": [["Li", "1a", 0, 0, 0], ["Li", "1a", -0.0018, 0.1966, 0.6083], ["Li", "1a", 0.4942, 0.2634, 0.4159], ["Li", "1a", 0.5137, 0.6842, 0.6094], ["Fe", "1a", 0.0293, 0.6054, 0.8053], ["Fe", "1a", 0.5087, 0.485, 0.0158], ["Fe", "1a", 0.502, 0.8801, 0.2178], ["Fe", "1a", 0.9947, 0.3859, 0.212], ["Ti", "1a", 0.0161, 0.7806, 0.4151], ["Ti", "1a", 0.5089, 0.0881, 0.7977], ["O", "1a", 0.2313, 0.0126, 0.4196], ["O", "1a", 0.2444, 0.6218, 0.2252], ["O", "1a", 0.258, 0.4293, 0.609], ["O", "1a", 0.2693, 0.2171, 1.0021], ["O", "1a", 0.2673, 0.8551, 0.8097], ["O", "1a", 0.7249, 0.3254, 0.8149], ["O", "1a", 0.7484, 0.7609, 0.9935], ["O", "1a", 0.7484, 0.9437, 0.6118], ["O", "1a", 0.7757, 0.1181, 0.2283], ["O", "1a", 0.7692, 0.5698, 0.4129]], "relaxed_in": "r²SCAN+U (U = 2.5 eV on Fe and 1.4 eV on Ti)", "starting_structure": "a calculated one from the Materials Project"}, "values": {"refractive_index_at_long_wavelengths": 2.25, "electronic_permittivity": 5.08, "refractive_index_at_589_nm": 2.5, "refractive_index_at_589_nm_by_polarisation": {"at 36° from b": 2.45, "at 27° from c": 2.5, "at 54° from b": 2.55}, "birefringence_at_long_wavelengths": 0.051, "birefringence_at_589_nm": 0.098, "abbe_number": null, "onset_of_direct_absorption_at_1_per_μm_eV": 2.37, "onset_above_band_gap_eV": 0.27, "onset_of_direct_absorption_at_10_per_μm_eV": 2.56, "direct_absorption_at_589_nm_per_μm": 0.36, "efficiency_of_an_ideal_solar_cell_0.5_μm_thick_by_direct_absorption_percent": 16.7}, "ground_state": {"method": "r²SCAN+U", "program": "dft", "energy_above_hull_meV_per_atom": 45, "magnetic_order": "antiferromagnetic"}, "notes_on_the_results": {"notes": ["Every transition is moved up by 0.55 eV, which makes the least direct gap 2.10 eV, as in HSE06. That is also its band gap.", "The transition across r²SCAN+U's least direct gap is forbidden or nearly so: its Kane energy 2|p|²/m is under 0.01 eV. No transition at that point up to 3.0 eV higher has a mean Kane energy of 1 eV.", "Some polarisation reaches 1 per μm at 2.11 eV, and at 2.41 eV all of them do, a spread of 0.30 eV. The first polarisation lies at 46° from c and the last at 29° from a, 85° apart. In between, the strongest absorption falls back to 0.95 per μm, at 2.24 eV.", "Up to 9 eV, the mean ε₂, smoothed by 0.1 eV, has peaks of 2.9 at 2.6 eV, 3.1 at 3.9 eV, 5.5 at 6.0 eV and 5.2 at 7.0 eV.", "Light of 589 nm lies above the direct gap, so the index there is the real part of a complex one, which we haven't tested and which can change fast with the wavelength. The mean index rises by 0.5516 from 656 to 486 nm, for an Abbe number of 2.7, which doesn't count, since the crystal absorbs at or near those wavelengths.", "Sunlight (AM1.5G) offers 12.4 mA/cm² above the band gap of 2.10 eV, of which a film 500 nm thick on a mirror, with no reflection at its front, absorbs 10.1. With only the radiative loss of a perfect absorber with that gap, a film's efficiency would be 16.7%.", "The remaining notes are on the crystal's structure and ground state.", "Another structure of this formula, one from the Materials Project in space group P1 too but with its atoms arranged differently, lies 13 meV per atom below the crystal.", "The lowest calculated mixture of competing phases rests on the fitted energy of Fe, with which that metal's compounds are usually off by 0.1 eV for each of its atoms, and seldom by over 0.3. Alloys and other metal-rich compounds of Fe are left out in r²SCAN+U, and one of them might lower the mixture."]}, "run_times": {"this_property": ["HSE06 single point with band energies (40 atoms, 24 k-points, bands at 4 k-points, spin-polarised): 3.3 min on 16 vCPUs (Intel Xeon).", "r²SCAN+U single point with independent-particle optics (40 atoms, 128 k-points, 64-point k-mesh for the optics, 313 bands, k·p interpolation between the k-points, spin-polarised): 5.8 min on 16 vCPUs (Intel Xeon).", "r²SCAN+U single point with independent-particle optics (40 atoms, 128 k-points, 1 k-point for the optics, 112 empty bands, spin-polarised): 12 min on 16 vCPUs (Intel Xeon).", "Together these used 5.5 vCPU-hours."]}}